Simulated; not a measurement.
{"title": "Dissociative adsorption, on bare W(110): aniline dissociates at a bond to H", "sort": "dissociative adsorption", "process": "Steps of this sort occur in an inhibitor's adsorption for area-selective deposition. These molecules and this surface are one of many combinations that were calculated for comparison, and need not be a working process.", "equation": "aniline → NHPh* + H*", "notation": "A star marks what is bound to the surface.", "surface": "bare W(110)", "molecules": ["aniline"], "series": [{"series": "on several surfaces: aniline dissociates at a bond to H", "what_changes": "the surface", "here": "bare W(110)"}, {"series": "on bare W(110): HY dissociates at a bond to H", "what_changes": "the molecule HY", "here": "aniline"}], "method": {"slab": "The slab was cut from the bulk crystal, with 4 atomic layers. The lowest 2 are held at the bulk's places. The cell has r²SCAN+rVV10's own lattice constants. For this record DFT relaxed all but the 32 held atoms of the slab's 64 (W₆₄), in a periodic cell of 10.95 by 10.95 Å at 109° (1.13 nm²) that is 22.5 Å high.", "dft": "Plane-wave PAW DFT in our DFT code, with a cutoff of 510 eV (around which the plane waves fade out), a 3×3 mesh of k-points centred on Γ, Gaussian smearing of 0.2 eV and a dipole correction. Each gas is one molecule in a box, at the same cutoff. Structures were converged on r²SCAN+rVV10's own forces, to 0.03 eV/Å unless a doubt says otherwise, by our optimiser, in which a learned potential only chooses the next point. Each energy is then a single point with a search for lower electronic states, magnetic ones included. The values in rev-vdW-DF2 and RPBE are such single points on r²SCAN+rVV10's structures, and not those methods' own minima or saddles. RPBE has no dispersion term, so can put a state that dispersion binds, as it does a large adsorbed molecule, far too high.", "search": "Paths were searched with the potential PET-MAD (PET-MAD-S 1.6, learned from r²SCAN without spin), with D3(BJ) added. From 3 choices of reacting atoms it relaxed 224 poses with the bonds half made, tried to climb from 32 of them to saddles, and drove the bonds from 20 other starts, and found 52 paths, repeats included. The choices were of these sorts: over one W atom; with the molecule's H brought to a W atom bonded to ten W, and its N to a W atom bonded to ten W. A second learned potential made 187 further searches for saddles and relaxed 200 poses of the adsorbed gas. The path that is given began as the second potential's proposal. 8 of the lowest paths were then tried in DFT. The record gives one that runs downhill from the gas if there is one, and otherwise the lowest, preferring those without side reactions. Each saddle has a negative curvature in DFT, and was followed down on both sides. A lower path, or another reaction altogether, may exist. Any barrier between the gas and the path's start wasn't searched for in DFT.", "zero_point_terms": "They are harmonic, from the vibrations of 16 atoms at and around the reacting bonds, with all the others held. Each is for r²SCAN+rVV10's own states, and needn't suit a method whose value is between others.", "warnings": "The optimiser's points go through the program's interface for dynamics, which can warn of a trajectory's energy whenever the search jumps to an unrelated structure. A real change of electronic state at a given structure shows against its single point, and is then listed as a doubt."}, "known_errors": ["This sort of step missed our check against measurements. Against 10 barriers from the gas to the dissociation of H₂, CH₄ and NH₃ on elemental metals, derived from experiments, r²SCAN+rVV10 was off by 0.34 eV on average (55% of their mean size), and too low in 9. Of 24 differences over 0.3 eV between those cases, r²SCAN+rVV10 had the right sign in 24, and was off by 0.26 eV (35%) on average. Most of the references are for a rigid face, where ours relaxes. That of H₂ on Ru is on the way in from the gas, where ours is a later saddle. No precursor was checked.", "In 97 random steps of this kind, searched with one potential, a second search with twice the tries found a path more than 0.1 eV lower, or one with no barrier, in 16, where barriers averaged 0.9 eV. Three slower ones hadn't ended, and neither search can find a mechanism that wasn't among its routes.", "On our structures, mostly of non-metals, VASP's single points repeated 133 of r²SCAN+rVV10's barriers to 0.008 eV on average (1% of their mean size), and 159 reaction energies to 0.012 eV (1%). A finer k-mesh moved such values by under 0.01 eV on average (under 1%), and by 0.17 eV at most.", "Energies are electronic ones, extrapolated to no smearing, with no zero-point, thermal or entropy terms and no spin–orbit coupling. They hold for this slab and coverage, and the slab's size wasn't varied for this case."], "reacting_bonds": {"site_and_mechanism": "with the molecule's H brought to a W atom bonded to ten W, and its N to a W atom bonded to ten W (as the search began, since a pair that it drew together doesn't meet on the path)", "bonds_to_break": ["H72–N65"], "pairs_that_the_search_drew_together": ["H72–W52", "N65–W64"]}, "outcome": "One saddle was found on the path.", "values": [{"quantity": "barrier", "definition": "The energy of the saddle less that of the adsorbed complex. The path itself starts 0.12 eV above the latter, and no barrier between those two was calculated.", "eV": {"r²SCAN+rVV10": 0.92, "rev-vdW-DF2": 0.89, "RPBE": 0.85}, "agreement": "The slab's 2 methods with dispersion span 0.03 eV, or 3% of r²SCAN+rVV10's value.", "zero_point_term_to_add_eV": {"r²SCAN+rVV10": -0.2}}, {"quantity": "saddle's energy from the gas", "definition": "The energy of the saddle less that of the reactants apart. It's negative where the saddle lies below the gas's level.", "eV": {"r²SCAN+rVV10": -2.77, "rev-vdW-DF2": -2.31, "RPBE": -0.48}, "agreement": "The slab's 2 methods with dispersion agree on the sign, and span 0.46 eV, or 17% of r²SCAN+rVV10's value. RPBE, without dispersion, has the same sign as r²SCAN+rVV10.", "zero_point_term_to_add_eV": {"r²SCAN+rVV10": -0.26}}, {"quantity": "reverse barrier", "definition": "The energy of the saddle less that of the path's end.", "eV": {"r²SCAN+rVV10": 1.05, "rev-vdW-DF2": 1.0, "RPBE": 0.97}, "agreement": "The slab's 2 methods with dispersion span 0.05 eV, or 5% of r²SCAN+rVV10's value.", "zero_point_term_to_add_eV": {"r²SCAN+rVV10": -0.05}}, {"quantity": "adsorption energy", "definition": "The energy of the adsorbed complex less that of the reactants apart. It's negative where the gas binds, before it reacts. Only places near the reacting sites were searched.", "eV": {"r²SCAN+rVV10": -3.68, "rev-vdW-DF2": -3.2, "RPBE": -1.34}, "agreement": "The slab's 2 methods with dispersion agree on the sign, and span 0.48 eV, or 13% of r²SCAN+rVV10's value. RPBE, without dispersion, has the same sign as r²SCAN+rVV10.", "zero_point_term_to_add_eV": {"r²SCAN+rVV10": -0.06}}, {"quantity": "reaction energy", "definition": "The energy of the path's end less that of the reactants apart. It's negative where the step releases energy. The product is the minimum in which this path ends, and may not be the lowest.", "eV": {"r²SCAN+rVV10": -3.82, "rev-vdW-DF2": -3.3, "RPBE": -1.46}, "agreement": "The slab's 2 methods with dispersion agree on the sign, and span 0.52 eV, or 14% of r²SCAN+rVV10's value. RPBE, without dispersion, has the same sign as r²SCAN+rVV10.", "zero_point_term_to_add_eV": {"r²SCAN+rVV10": -0.22}}, {"quantity": "reaction energy to the lowest product found", "definition": "The same equation's energy, to the lowest product of a separate search over sites and conformers, which a learned potential proposed and DFT relaxed. No path to that product was calculated. This case's series take this value. Its route or site, before it relaxed: with the molecule's H brought to a W atom bonded to ten W, and its N to a W atom bonded to ten W. In it N65 is bonded to H73, C66, W54 and W53; H72 is bonded to W56, W53 and W52.", "eV": {"r²SCAN+rVV10": -4.29, "rev-vdW-DF2": -3.72, "RPBE": -1.76}, "agreement": "The slab's 2 methods with dispersion agree on the sign, and span 0.57 eV, or 13% of r²SCAN+rVV10's value. RPBE, without dispersion, has the same sign as r²SCAN+rVV10."}], "rate_constants": {"about": "log₁₀ of rates in s⁻¹ over one saddle at one site, by harmonic transition-state theory. Each takes its method's energies, and r²SCAN+rVV10's quantum vibrations of the atoms that the zero-point terms cover, with those under 50 cm⁻¹ raised to that. The spread is that of the methods with dispersion. It isn't the whole error, since tunnelling, other paths, anharmonic motion and the other atoms' entropy are left out. None is given where a barrier is too low for the theory, or from a molecule that the method binds by under 3kT. They haven't been checked against measurements, and aren't rates of growth or etching.", "tables": [{"of": "From the adsorbed complex over the saddle. The molecule can desorb instead, so this doesn't rank gases by how readily they react.", "rates": [{"celsius": 100, "log10_per_second": {"r²SCAN+rVV10": 3.2, "rev-vdW-DF2": 3.5, "RPBE": 4.1}, "spread_in_decades": 0.3}, {"celsius": 200, "log10_per_second": {"r²SCAN+rVV10": 5.4, "rev-vdW-DF2": 5.6, "RPBE": 6.0}, "spread_in_decades": 0.2}, {"celsius": 300, "log10_per_second": {"r²SCAN+rVV10": 6.8, "rev-vdW-DF2": 7.0, "RPBE": 7.3}, "spread_in_decades": 0.2}, {"celsius": 400, "log10_per_second": {"r²SCAN+rVV10": 7.8, "rev-vdW-DF2": 7.9, "RPBE": 8.2}, "spread_in_decades": 0.1}]}, {"of": "Backwards from the path's end over the saddle.", "rates": [{"celsius": 100, "log10_per_second": {"r²SCAN+rVV10": -0.9, "rev-vdW-DF2": -0.1, "RPBE": 0.2}, "spread_in_decades": 0.8}, {"celsius": 200, "log10_per_second": {"r²SCAN+rVV10": 2.0, "rev-vdW-DF2": 2.6, "RPBE": 2.9}, "spread_in_decades": 0.6}, {"celsius": 300, "log10_per_second": {"r²SCAN+rVV10": 3.9, "rev-vdW-DF2": 4.4, "RPBE": 4.6}, "spread_in_decades": 0.5}, {"celsius": 400, "log10_per_second": {"r²SCAN+rVV10": 5.3, "rev-vdW-DF2": 5.7, "RPBE": 5.9}, "spread_in_decades": 0.4}]}]}, "states": {"about": "All of these are r²SCAN+rVV10's, unless a key names another method. An atom's number is its place in the cell, and a bonded neighbour is any atom within about 1.3 times the sum of the covalent radii, which at a saddle can be a mere contact. Energies count from the surface before the step, with any arriving gas far away. An imaginary wavenumber is from DFT's curvature along a direction that the optimiser's model gave, so its size is a lower limit. Where a molecule has no bound empty level, its LUMO is a state of its box. A d band's centre is taken from 10 eV below the Fermi level to 5 eV above. The dipole is the whole cell's, and is positive where its positive end is on top.", "in_order": [{"state": "the surface before the step", "is": "a minimum", "bonded_neighbours_Å": {"W52": "10 W at 2.68 to 3.16", "W64": "10 W at 2.68 to 3.16"}, "bader_charges_e": {"W52": -0.06, "W64": -0.06}, "work_function_eV": 4.99, "d_band_centres_from_the_fermi_level_eV": {"W52": -0.2, "W64": -0.2}, "dipole_e_Å": 0.06}, {"state": "the arriving gas", "is": "a molecule of C₆H₇N", "lengths_Å": {"H72–N65": 1.01}, "bonded_neighbours_Å": {"N65": "H72 1.01, H73 1.01, C66 1.39", "H72": "N65 1.01"}, "bader_charges_e": {"N65": -1.15, "H72": 0.39}, "homo_lumo_gap_eV": {"r²SCAN+rVV10": 4.29}}, {"state": "the adsorbed complex", "is": "a minimum off the path, the lowest that was found with the gas whole, which may lie at another site", "energy_eV": -3.68, "lengths_Å": {"H72–N65": 1.02, "C71–W49": 2.19, "C67–W53": 2.19}, "bonded_neighbours_Å": {"W49": "C71 2.19, C66 2.48, C70 2.51, 10 W at 2.73 to 3.18", "W53": "C67 2.19, C68 2.56, C66 2.67, 10 W at 2.72 to 3.22", "N65": "H73 1.02, H72 1.02, C66 1.45, W52 2.28", "C67": "H74 1.09, C66 1.46, C68 1.46, W53 2.19", "C71": "H78 1.08, C66 1.43, C70 1.47, W49 2.19", "H72": "N65 1.02"}, "bader_charges_e": {"W49": 0.32, "W53": 0.32, "N65": -1.15, "C67": -0.22, "C71": -0.21, "H72": 0.41, "sum over the atoms from the gas": -1.12}, "work_function_eV": 3.69, "dipole_e_Å": 0.86, "other_bonds_since_the_reactants": "W49–C66, W49–C70, W49–C71, W50–C70, W52–N65, W53–C66, W53–C67, W53–C68 and 3 more formed"}, {"state": "the path's start", "is": "a minimum", "energy_eV": -3.57, "lengths_Å": {"H72–N65": 1.01, "H72–W52": 4.14, "N65–W64": 2.25}, "other_bonds_since_the_reactants": "W57–C68, W57–C69, W57–C70, W60–C70, W60–C71, W61–C67, W61–C68 and W64–C66 formed"}, {"state": "the saddle", "is": "a saddle", "energy_eV": -2.77, "lengths_Å": {"H72–N65": 1.38, "H72–W52": 3.5, "N65–W64": 2.3}, "imaginary_wavenumber_per_cm": 1382, "bonded_neighbours_Å": {"W52": "10 W at 2.67 to 3.19", "W64": "H72 1.96, N65 2.30, C66 2.57, 10 W at 2.70 to 3.19", "N65": "H73 1.02, C66 1.37, W64 2.30", "H72": "W64 1.96"}, "bader_charges_e": {"W52": -0.07, "W64": 0.27, "N65": -1.19, "H72": 0.02, "sum over the atoms from the gas": -1.26}, "work_function_eV": 4.12, "dipole_e_Å": 0.6, "other_bonds_since_the_reactants": "W57–C68, W57–C69, W57–C70, W60–C70, W60–C71, W61–C67, W61–C68 and W64–C66 formed"}, {"state": "the path's end", "is": "a minimum", "energy_eV": -3.82, "lengths_Å": {"H72–N65": 2.91, "H72–W52": 4.39, "N65–W64": 2.08}, "bonded_neighbours_Å": {"W52": "10 W at 2.67 to 3.22", "W64": "N65 2.08, C66 2.50, 10 W at 2.70 to 3.24", "N65": "H73 1.02, C66 1.38, W64 2.08", "H72": "W59 1.87, W63 1.90"}, "bader_charges_e": {"W52": -0.06, "W64": 0.44, "N65": -1.19, "H72": -0.46, "sum over the atoms from the gas": -1.78}, "work_function_eV": 4.16, "dipole_e_Å": 0.57, "other_bonds_since_the_reactants": "W57–C68, W57–C69, W57–C70, W59–H72, W60–C70, W60–C71, W61–C67, W61–C68 and 2 more formed"}]}, "structures": {"about": "Positions in Å of the reacting groups and the atoms that hold them, with the vacuum along +z. The slab is periodic in its plane, so two bonded atoms may be printed a cell apart. The minima and saddles are r²SCAN+rVV10's.", "the path's start": "W52 4.57 2.59 12.63; W57 -1.86 5.19 12.75; W59 -0.01 -0.02 12.62; W60 -0.92 2.57 12.72; W61 0.92 5.18 12.72; W63 2.73 -0.01 12.62; W64 1.87 2.55 12.71; N65 1.77 2.61 14.96; C66 0.62 3.42 14.82; C67 0.80 4.85 14.92; C68 -0.40 5.66 14.78; C69 -1.73 5.08 14.90; C70 -1.83 3.62 14.77; C71 -0.67 2.77 14.91; H72 1.60 1.70 15.37; H73 2.57 3.07 15.38; H74 1.64 5.23 15.47; H75 -0.31 6.69 15.13; H76 -2.48 5.60 15.49; H77 -2.78 3.19 15.11; H78 -0.75 1.84 15.47", "the saddle": "W52 4.57 2.59 12.62; W57 -1.84 5.18 12.77; W59 -0.01 -0.02 12.64; W60 -0.94 2.56 12.69; W61 0.92 5.17 12.72; W63 2.72 0.00 12.64; W64 1.85 2.56 12.72; N65 1.70 2.39 15.02; C66 0.64 3.26 14.87; C67 0.83 4.70 14.91; C68 -0.35 5.54 14.84; C69 -1.70 4.99 14.92; C70 -1.83 3.54 14.76; C71 -0.68 2.67 14.89; H72 1.74 1.27 14.21; H73 2.58 2.83 15.27; H74 1.70 5.08 15.43; H75 -0.24 6.56 15.20; H76 -2.44 5.52 15.51; H77 -2.78 3.13 15.09; H78 -0.79 1.72 15.40", "the path's end": "W52 4.58 2.59 12.63; W57 -1.84 5.18 12.76; W59 0.00 0.00 12.66; W60 -0.92 2.58 12.71; W61 0.92 5.18 12.71; W63 2.73 -0.04 12.67; W64 1.89 2.60 12.81; N65 1.85 2.65 14.89; C66 0.75 3.46 14.85; C67 0.86 4.90 14.91; C68 -0.34 5.70 14.79; C69 -1.67 5.08 14.92; C70 -1.73 3.63 14.82; C71 -0.55 2.81 14.90; H72 1.34 -0.06 13.96; H73 2.66 3.11 15.28; H74 1.73 5.33 15.39; H75 -0.28 6.74 15.11; H76 -2.43 5.60 15.49; H77 -2.66 3.18 15.17; H78 -0.59 1.85 15.40"}, "run_times": ["search for the step's paths with the learned potential PET-MAD and D3(BJ) (78 atoms): 1,083 s on 16 vCPUs (AMD EPYC).", "first guesses at the step's saddles with the learned potential PET-MAD and D3(BJ) (78 atoms): 274 s on 16 vCPUs (AMD EPYC).", "searches for saddles and their ends with a learned potential, and not DFT, 3 runs (78 atoms): 32 to 84 s each on one shared H100.", "turning groups about their bonds, with no energies: 2 s on 4 vCPUs (AMD EPYC).", "relaxations with a learned potential, and not DFT, 2 runs (78 atoms): 45 to 48 s each on one shared H100.", "checks of the proposed structures with the learned potential PET-MAD and D3(BJ), 2 runs (78 atoms): 17 to 95 s each on 8 vCPUs (AMD EPYC).", "r²SCAN+rVV10 relaxation in our DFT code, with the learned potential PET-MAD choosing the steps, 9 runs (64 to 78 atoms): 97 to 503 s each on 16 vCPUs (AMD EPYC, Intel Xeon).", "r²SCAN+rVV10 single point in our DFT code, with a search for lower electronic states, 12 runs (64 to 78 atoms): 426 to 1,104 s each on 16 vCPUs (AMD EPYC, Intel Xeon).", "r²SCAN+rVV10 relaxation of a molecule in our DFT code, with the learned potential PET-MAD choosing the steps (14 atoms): 29 s on 8 vCPUs (AMD EPYC).", "r²SCAN+rVV10 single point of a molecule in our DFT code, with a search for lower electronic states (14 atoms): 40 s on 8 vCPUs (AMD EPYC).", "r²SCAN+rVV10 search for saddles and their ends in our DFT code, with the learned potential PET-MAD choosing the steps (78 atoms): 4,135 s on 16 vCPUs (AMD EPYC).", "search for the lowest product with the learned potential PET-MAD and D3(BJ) (78 atoms): 318 s on 16 vCPUs (Intel Xeon).", "rev-vdW-DF2 single point in our DFT code, with a search for lower electronic states, 2 runs (64 to 78 atoms): 319 to 371 s each on 16 vCPUs (AMD EPYC).", "RPBE single point in our DFT code, with a search for lower electronic states, 2 runs (64 to 78 atoms): 326 to 375 s each on 16 vCPUs (AMD EPYC).", "rev-vdW-DF2 single point of a molecule in our DFT code, with a search for lower electronic states (14 atoms): 44 s on 8 vCPUs (Intel Xeon).", "RPBE single point of a molecule in our DFT code, with a search for lower electronic states (14 atoms): 23 s on 8 vCPUs (Intel Xeon).", "rev-vdW-DF2 single points on 3 structures in our DFT code, with a search for lower electronic states (78 atoms): 1,142 s on 16 vCPUs (AMD EPYC).", "RPBE single points on 3 structures in our DFT code, with a search for lower electronic states (78 atoms): 1,082 s on 16 vCPUs (AMD EPYC).", "r²SCAN+rVV10 force constants by finite differences in our DFT code, 4 runs (64 to 78 atoms): 410 to 3,578 s each on 16 vCPUs (AMD EPYC).", "r²SCAN+rVV10 force constants by finite differences in our DFT code (14 atoms): 558 s on 8 vCPUs (Intel Xeon)."]}